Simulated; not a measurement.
{"formula": "NaTeF5", "space_group": "Pnma", "property": "band gap", "method": {"name": "HSE06, without phonons or spin–orbit coupling, but for the values that name the coupling", "program": "dft"}, "notes": ["The change that spin–orbit coupling makes to the gap is from HSE06 made self-consistent with it."], "values": {"band_gap_eV": 6.91, "gap_type": "direct", "valence_top_at": "Γ", "conduction_bottom_at": "Γ", "least_direct_gap_eV": 6.91, "band_gap_with_spin_orbit_eV": 6.8, "least_direct_gap_with_spin_orbit_eV": 6.8}, "structure": {"cell": {"a": 10.177, "b": 5.88, "c": 7.123}, "sites": [["Na", "4c", 0.0022, 0.25, 0.1802], ["Te", "4c", 0.2355, 0.25, 0.6502], ["F", "4c", 0.1928, 0.25, 0.39], ["F", "8d", 0.0991, 0.0167, 0.645], ["F", "8d", 0.1351, 0.5236, 0.0486]], "relaxed_in": "r²SCAN", "starting_structure": "a measured one from the Crystallography Open Database"}, "ground_state": {"method": "r²SCAN", "program": "dft", "energy_above_hull_meV_per_atom": 0, "band_gap_eV": 5.96, "band_gap_with_spin_orbit_eV": 5.84, "magnetic_order": "none"}, "notes_on_the_results": {"on_the_method": {"known_error": "In our tests on 19 halides to which it gave over 6 eV, HSE06 was 2 eV narrower than the measured gap on average."}}, "run_times": {"this_property": ["HSE06 single point with band energies (28 atoms, 18 k-points, bands at 7 k-points): 31 s on 16 vCPUs (AMD EPYC).", "HSE06 single point (28 atoms, 12 k-points): 16 s on 16 vCPUs (AMD EPYC).", "HSE06+SOC single point (28 atoms, 12 k-points): 86 s on 16 vCPUs (AMD EPYC).", "Together these used 35 vCPU-minutes."]}}